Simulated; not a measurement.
{"material": "Au₂Bi", "family": "compounds of solder joints and wire bonds", "design": {"compound": "Au2Bi", "pad": "Au", "solder": "Bi"}, "formula": "Au2Bi", "started_from": "a measured structure of the plain compound (Zeitschrift für Kristallographie 90, 322, 1935; Crystallography Open Database 9013900)", "space_group_of_that_start": "Fd-3m", "method": "r²SCAN, at 0 K, with the cell and atoms relaxed and without spin–orbit coupling", "check_against_measurements": {"summary": "For plain compounds the change of volume passed its check against diffraction, where differences between two missed by 1.6 percentage points (root mean square, 106 crystals), or 2.1 for those of Fe and Co (19). Differences in the heat missed calorimetry's by 11 kJ for each mole of atoms on 44 crystals, and by 9 on 8 of Fe and Co. Young's modulus was compared with measurements on 15, one of them calculated in another structure, while Fe₃Al, tried later, gave no value. The energy above rivals is unchecked.", "properties": {"change of volume": {"bar": "met", "least_change_taken_as_resolved": "2.2 percentage points"}, "heat of reaction": {"bar": "missed, with an error in a change of 11 kJ for each mole of atoms, against a bar of 8 and 27 for predicting no change", "least_change_taken_as_resolved": "11.1 kJ/mol of atoms"}, "Young's modulus": {"bar": "missed, with an error in a ratio of a factor of 1.33, against a bar of 1.22 and 1.58 for predicting no change", "least_change_taken_as_resolved": "34%"}}}, "warnings": "The compound is in the lowest of the ordered structures that were tried, which isn't always the one that is known, and it may form only when hot or under pressure. Most measured compounds of Cu, Ni, Fe and Co give out more heat than is calculated, so a positive heat needn't mean that one doesn't form. The rivals are the elements and a list of binary compounds, calculated in the same way, with no solid solutions or ternary compounds. Phonons aren't tested.", "volume_change_on_forming_from_the_solid_elements_percent": -10.15, "heat_of_formation_kJ_per_mole_of_atoms": 1.72, "energy_above_its_rivals_kJ_per_mole_of_atoms": 1.72, "rivals_lowest_mixture_by_shares_of_the_atoms": {"Au": 0.667, "Bi": 0.333}, "largest_move_of_an_atom_on_relaxing_angstrom": 0.0, "largest_strain_of_the_cells_shape_percent": 0.0, "passes_the_test_of_stability": true, "test_of_stability": "On relaxing, no atom moves by over 0.6 Å and the cell's shape strains by at most 12%. The crystal also lies at most 5 kJ for each mole of atoms above its rivals, or, if the compound without additives already lies above its own rivals, at most 5 kJ more than that.", "volume_cubic_angstrom_per_atom": 21.545, "density_g_per_cm3": 15.49, "structure_before_relaxing": {"cell_angstrom": [[0.0, 3.971, 3.971], [3.971, 0.0, 3.971], [3.971, 3.971, 0.0]], "symbols": ["Au", "Au", "Au", "Au", "Bi", "Bi"], "fractional_positions": [[0.625, 0.625, 0.625], [0.125, 0.625, 0.625], [0.625, 0.625, 0.125], [0.625, 0.125, 0.625], [0.0, 0.0, -0.0], [0.25, 0.25, 0.25]]}, "structure_after_relaxing": {"cell_angstrom": [[0.0, 4.0132, 4.0132], [4.0132, 0.0, 4.0132], [4.0132, 4.0132, 0.0]], "symbols": ["Au", "Au", "Au", "Au", "Bi", "Bi"], "fractional_positions": [[0.625, 0.625, 0.625], [0.125, 0.625, 0.625], [0.625, 0.625, 0.125], [0.625, 0.125, 0.625], [0.0, 0.0, 0.0], [0.25, 0.25, 0.25]]}, "hill_moduli_GPa": {"young": 64.0, "bulk": 110.7, "shear": 22.8}, "elastic_constants_in_the_relaxed_structures_axes_GPa": [[137.0, 97.6, 97.6, -0.0, 0.0, 0.0], [97.6, 137.0, 97.6, -0.0, 0.0, 0.0], [97.6, 97.6, 137.0, -0.0, -0.0, 0.0], [-0.0, -0.0, -0.0, 25.1, -0.0, 0.0], [0.0, 0.0, -0.0, -0.0, 25.1, 0.0], [0.0, 0.0, 0.0, 0.0, 0.0, 25.1]], "elasticity": "Voigt order xx, yy, zz, yz, xz, xy, with engineering shears, from stresses under strains of about 1% with the atoms relaxed. The moduli are Hill's means for random grains.", "run_times": ["r²SCAN relaxation of the cell, 2 runs (6 atoms): 12 to 15 s each on 4 vCPUs (AMD EPYC).", "r²SCAN relaxation in a strained cell, 2 runs (6 atoms): 32 to 33 s each on 4 vCPUs (AMD EPYC).", "r²SCAN relaxation in a strained cell (6 atoms): 60 s on 16 vCPUs (AMD EPYC).", "r²SCAN bands in the DFT code (6 atoms): 5 s on 16 vCPUs (AMD EPYC)."]}